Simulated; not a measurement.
{"formula": "Li2InGaSe4", "space_group": "I-4", "property": "band gap", "method": {"name": "HSE06, without phonons or spin–orbit coupling, but for the values that name the coupling", "program": "dft", "known_error": "In our tests on 150 semiconductors to which it gave 1 to 4 eV, HSE06 missed the measured gap by 0.3 eV on average, and was up to about 1 eV too narrow in ionic ones."}, "notes": ["In our tests on 16 gaps under 4 eV, HSE06 with the coupling was 0.2 eV narrower than measured on average, and it can be 1 eV narrower in an ionic crystal."], "values": {"band_gap_eV": 2.89, "gap_type": "direct", "valence_top_at": "Γ", "conduction_bottom_at": "Γ", "least_direct_gap_eV": 2.89, "band_gap_with_spin_orbit_eV": 2.79}, "structure": {"cell": {"a": 5.896, "c": 11.23}, "sites": [["Li", "2a", 0, 0, 0], ["Li", "2c", 0, 0.5, 0.25], ["In", "2b", 0, 0, 0.5], ["Ga", "2d", 0, 0.5, 0.75], ["Se", "8g", 0.2344, 0.2542, 0.8692]], "relaxed_in": "r²SCAN+rVV10", "starting_structure": "a calculated one from the Open Quantum Materials Database"}, "ground_state": {"method": "r²SCAN+rVV10", "program": "dft", "energy_above_hull_meV_per_atom": 1, "band_gap_eV": 2.39, "magnetic_order": "none"}, "notes_on_the_results": {"notes": ["The gap with spin–orbit coupling is HSE06's, less the 0.10 eV that the coupling takes from the gap in r²SCAN on this structure."]}, "run_times": {"this_property": ["HSE06 single point with band energies (8 atoms, 4×4×4 k-mesh, bands at 1 k-point): 11 s on 16 vCPUs (Intel Xeon).", "r²SCAN single point, 2 runs (8 atoms): 8 s (4×4×4 k-mesh) and 21 s (200 k-points) on 4 vCPUs (Intel Xeon).", "r²SCAN single point with band energies, 2 runs (8 atoms, 4×4×4 k-mesh): 11 s (bands at 3 k-points) and 19 s (bands at 62 k-points) on 4 vCPUs (Intel Xeon).", "r²SCAN+SOC single point with band energies (8 atoms, 4×4×4 k-mesh, with a search for the band edges over many further k-points): 21 s on 16 vCPUs (Intel Xeon).", "Together these used 12 vCPU-minutes.", "Of these, the runs added for a study of the band edges with spin–orbit coupling (methods run: r²SCAN, r²SCAN+SOC) used 9.5 vCPU-minutes.", "A calculation may also rest on runs that weren't added for it."]}}